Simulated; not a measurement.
{"material": "P4/nmm LaOF(100) on Fm-3m Ni(110)", "what": "A dielectric film's permittivity, and the inverse capacitance of its ideal interface, calculated in r²SCAN+rVV10", "check_against_measurements": "The interface capacitance from this method failed its check against measurements, so it is only an ideal, abrupt interface's and shouldn't be taken for a real device's. On six measured capacitors it did worse than guessing, being about 60 m²/F too low for two of amorphous Al₂O₃, for which sapphire stood in, and from 7 too low to 9 too high for the others. The permittivities were far better than guessing, but also missed the bars that were set beforehand: the static one through a few crystals with soft modes, and the electronic one narrowly.", "cell": {"method": "Both lattices are from r²SCAN+rVV10 in VASP, and the electrode is strained to fit the film. This is the pair's smallest fit, whose faces needn't be those that would grow. The learned potential PET-MAD, with D3's dispersion, relaxed 32 placings and chose the endings and how the two lie. The potential has no spin, so it held the electrode rigid, with stand-ins for any Fe or Co. r²SCAN+rVV10 in our DFT code then relaxed the stack to 0.01 eV/Å, within any symmetry that it nearly had, and with the electrode's last 3 Å held where that potential left it. In DFT the electrode started as a ferromagnet. It wasn't searched for unstable modes, and nothing tests whether the two would react.", "film": {"bulk_lattice_lengths_A": [4.059, 4.059, 5.797], "atoms": 33, "thickness_between_outer_atoms_A": 20.4, "plane_at_the_interface_before_relaxing": "1 La and 1 O and 1 F"}, "electrode": {"bulk_lattice_lengths_A": [3.469, 3.469, 3.469], "atoms": 24, "thickness_between_outer_atoms_A": 9.1, "plane_at_the_interface_before_relaxing": "3 Ni", "strain_in_the_plane": "−3.5% and −4.5%"}, "shortest_distance_across": "1.93 Å, from the electrode's Ni to the film's O"}, "definitions": "The permittivity is along the film's normal. For a film of thickness t, 1/C per area is t/(ε ε₀) plus this one interface's inverse capacitance, and a capacitor's other interface adds its own. t counts from where the film would begin if all its atoms had the density of its middle, and each Å by which that plane is moved into the film adds 11.29/ε m²/F. A negative value only means that the film acts thinner than t. The added oxide thickness is the same quantity in Å of SiO₂. The electrode's imperfect screening is included. A small part of that, the Fermi level's rise within its bands, was worked out from its levels outside the program. Here t counts from 1.06 Å above the electrode's highest atom. Our DFT code's own output counts t from the input's dielectric_boundary, midway between the two sides, and lacks that small part, so it prints another value.", "with_relaxed_ions": {"method": "r²SCAN+rVV10, on 7×5 k-points with 0.15 eV of Gaussian smearing. A charged sheet over the film draws in 3×10¹² electrons per cm², and the values come from a straight line through the potential's change in the film. The ions relax in its field, at 0 K, with the film free along its normal and in shear but clamped in its plane. Constant forces cancel those that the first relaxation left.", "program": "Our DFT code (PAW, 500 eV)", "known_error": "The permittivity was a median of 4% from measurements at room temperature, on 39 crystals, but four of the five measured above 30 came out 18 to 110% too high. The inverse capacitance failed its check, and in trials on about 40 stacks a thicker film, a tighter relaxation or an electrode's finer k-mesh moved it by up to 0.8 m²/F, but for one that then fell into another structure.", "moment_of_the_cell_bohr_magnetons": 17.8, "errors_from_the_lines_bend_and_any_leak_alone": {"permittivity": 0.04, "inverse_capacitance_m2_per_F": 0.02}, "static_permittivity": 15.0, "inverse_interface_capacitance_m2_per_F": 0.6, "added_oxide_thickness_A": 0.2}, "with_frozen_ions": {"method": "r²SCAN+rVV10, on 7×5 k-points with 0.15 eV of Gaussian smearing. A charged sheet over the film draws in 3×10¹² electrons per cm², and the values come from a straight line through the potential's change in the film. The ions are frozen.", "program": "Our DFT code (PAW, 500 eV)", "known_error": "The permittivity was 5% too high on average, against 36 measured crystals. This inverse capacitance wasn't compared with measurements. A k-mesh twice as fine moved it by up to 0.3 m²/F on ten electrodes. VASP repeated it within 0.5 on five of the six stacks that had a value in both codes.", "moment_of_the_cell_bohr_magnetons": 17.8, "errors_from_the_lines_bend_and_any_leak_alone": {"permittivity": 0.002, "inverse_capacitance_m2_per_F": 0.02}, "electronic_permittivity": 3.55, "inverse_interface_capacitance_m2_per_F": -0.2, "added_oxide_thickness_A": -0.1}, "bulk_crystal": {"method": "The dielectric response of the film's bulk crystal in r²SCAN+rVV10, along the film's normal, at 0 K and in a fixed cell", "program": "our DFT code", "known_error": "Against measurements, the electronic value was 5% too high on average (41 crystals). The static one was a median of 5% off (43), but up to 60% too high where a mode is soft, and over three times too high in rutile.", "pressure_at_this_lattice_GPa": 0.3, "static_permittivity": 14.9, "electronic_permittivity": 3.55}, "structure": {"about": "As relaxed above. The first 33 atoms are the film's.", "cell_in_the_plane_A": [[4.059, 0.0], [0.0, 5.797]], "symbols": "La O F La O F La O F La O F La O F La O F La O F La O F La O F La O F La O F Ni Ni Ni Ni Ni Ni Ni Ni Ni Ni Ni Ni Ni Ni Ni Ni Ni Ni Ni Ni Ni Ni Ni Ni", "positions_A": "1.98 1.35 37.30; -0.05 0.21 37.42; -0.05 2.95 37.36; 4.01 4.62 35.51; 1.98 0.09 35.43; 1.98 2.96 35.40; 1.98 1.31 33.36; 4.01 5.85 33.40; -0.05 2.96 33.39; -0.05 4.59 31.37; 1.98 0.05 31.36; 1.98 2.95 31.35; 1.98 1.30 29.32; -0.05 0.04 29.33; -0.05 2.94 29.33; -0.05 4.58 27.29; 1.98 0.04 27.29; 1.98 2.94 27.29; 1.98 1.30 25.26; -0.05 0.04 25.26; -0.05 2.94 25.26; -0.05 4.59 23.22; 1.98 0.05 23.23; 1.98 2.94 23.23; 1.98 1.31 21.22; -0.05 5.85 21.18; -0.05 2.96 21.20; -0.04 4.60 19.11; 1.98 0.07 19.14; 1.98 2.98 19.25; 2.01 1.37 17.24; 4.00 5.86 16.99; -0.05 2.83 17.46; 3.27 2.12 6.00; 3.95 0.19 7.28; 3.27 2.12 8.56; 1.24 2.12 9.83; 3.27 2.12 11.09; 1.23 2.12 12.34; 3.26 2.11 13.65; 1.20 2.16 14.75; 0.56 4.06 6.00; 1.24 2.12 7.28; 0.56 4.06 8.56; 2.59 4.06 9.84; 0.56 4.06 11.10; 2.59 4.05 12.37; 0.54 4.07 13.64; 2.58 4.03 14.87; 1.92 0.19 6.00; 2.59 4.06 7.28; 1.92 0.19 8.56; 3.95 0.19 9.84; 1.92 0.19 11.12; 3.95 0.20 12.43; 1.94 0.19 13.72; 4.02 0.13 15.07"}, "run_times": ["structure search with the learned potential PET-MAD and D3 (57 atoms): 117 s on 16 vCPUs (AMD EPYC).", "r²SCAN+rVV10 relaxation of the stack in our DFT code (57 atoms): 874 s on 16 vCPUs (AMD EPYC).", "r²SCAN+rVV10 gating of the stack with frozen ions in our DFT code (57 atoms): 863 s on 32 vCPUs (AMD EPYC).", "r²SCAN+rVV10 gating of the stack with relaxed ions in our DFT code (57 atoms): 2,806 s on 60 vCPUs (Intel Xeon).", "r²SCAN+rVV10 dielectric response of the bulk crystal in our DFT code (6 atoms): 29 s on 16 vCPUs (AMD EPYC)."]}